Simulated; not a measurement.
{"formula": "ZnCO3", "space_group": "R-3c", "property": "the elastic constants, and the bulk, shear and Young's moduli", "method": {"name": "small strains, starting from the crystal as relaxed in r²SCAN", "program": "VASP 6.6.1", "run_in": "r²SCAN", "as_run": ["VASP strained the relaxed crystal, in r²SCAN."], "by_quantity": ["bulk modulus: r²SCAN, Hill's mean"], "in_general": "The cell is strained slightly along each independent direction, its atoms are relaxed, and the elastic constants are read from the stresses, in the ground state's own method and magnetic order. The moduli are Hill's means for a dense polycrystal at 0 K. They say how a perfect crystal gives at first, and nothing of when it yields or breaks. Our DFT code, VASP or ABINIT gives the forces and stresses, and our own scripts fit the constants to them. Outside our DFT code they also relax the atoms, and they correct VASP's stress for its cutoff."}, "notes": ["VASP strained the relaxed crystal, in r²SCAN."], "values": {"bulk_modulus_in_GPa": 143, "shear_modulus_in_GPa": 59, "Young's_modulus_in_GPa": 156}, "structure": {"cell": {"a": 4.652, "c": 14.968}, "sites": [["Zn", "6b", 0, 0, 0], ["C", "6a", 0, 0, 0.25], ["O", "18e", 0.2763, 0, 0.25]], "relaxed_in": "r²SCAN", "starting_structure": "a measured one from the Crystallography Open Database"}, "notes_on_the_results": {"notes": ["Elastic constants in GPa (atoms relaxed under strains of about 1%, x along a and y in the plane of a and b): C₁₁ = 273, C₁₂ = 120, C₁₃ = 91.6, C₃₃ = 173, C₄₄ = 46.6, C₁₄ = 9.5.", "A polycrystal, by Hill's mean: bulk modulus 143 GPa, shear modulus 59.3 GPa, Young's modulus 156 GPa, Poisson's ratio 0.32."]}, "run_times": {"this_calculation": ["The learned potential PET-OMat, finite-difference Hessian to precondition DFT's relaxation, 4 runs (10 atoms): 10 s each on 4 vCPUs (AMD EPYC), summing to 40 s.", "VASP, r²SCAN relaxation in a fixed cell for the elastic constants, 4 runs (10 atoms, 200 k-points): from 2.7 min (3 steps) to 3.9 min (4 steps) on 16 vCPUs, summing to 13 min.", "Together these used 3.4 vCPU-hours."]}}